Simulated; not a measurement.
{"kind": "the pinning of a ferroelectric domain wall by a point defect", "material": "GaN", "phase": "wurtzite (P6₃mc), whose non-polar parent has flat hexagonal layers. That phase is assumed, and needn't be the stable one, nor switch in practice", "condition": "on its own relaxed lattice", "wall": "180° wall on (21-30), an IDB* with a kink every 2½ cells, whose step moves those kinks", "defect": "B in place of Ga, neutral", "site": "at (0.333, 0.667, 0) of the non-polar parent's cell", "method": "Plane-wave PAW DFT at 0 K, with no applied field and no zero-point energy, in our DFT code, whose builds are named with the runs below. The main method is r²SCAN+rVV10, on whose forces the structures were relaxed. The periodic cell has 216 sites and two walls, and is 28 Å long. Its vectors are held at the clean cell's, midway through a step. The defect repeats every 8.4 Å along the wall, one to 87 Å², and every energy is for that area. One wall was put at 8 places, 1.0 Å apart. At each, the defect began on its own site, wherever the switching had carried that, and its diffusion wasn't searched. Deep in a domain the defect lies 8.7 Å or more from either wall. Each time DFT relaxed it, the learned potential PET-MAD then relaxed 11 shaken copies, and DFT tried the lowest other forms that it found, and those from the wall's other places, if any. A wall's stated distance leaves out any slide or lean of under a fifth of a step. At its lowest place, the host's moves and any empty site count from a clean cell whose wall lies only about there, which can shift them by 0.1 Å or more. A climbing elastic band joins each place to the next. It began on the clean wall's path, and on another too where PET-MAD found a lower one from other orders of the moving rows. The values in r²SCAN, PBEsol, LDA and HSE06 are single points on the main method's structures, stretched to each one's own lattice, which tend to agree better than separate relaxations would. Our DFT code's energies are on a shifted 2×2×1 k-mesh, at a cutoff of 540 eV (510 in HSE06). Its search for lower electronic states was on for each of those points, which were closed shells, without spin.", "numerical_checks": "For 55 cases in AlN, GaN and ZnO, a cell of 1.5 or 2 times the area, with longer columns, changed 54 bindings by 0.012 eV on average (7% of their mean size, and 0.15 eV at most, though some under 0.04 eV rose by half or more), and one by 0.22 eV, or 46% (GaN's N vacancy with a charge of +3, which took another form in the wider cell). But the barrier through the defect, less the clean wall's, fell in 46 of the 47 that have one, on average by about 100% of its mean size, and in nine enough to change its sign. For three defects in PbTiO₃, at 2.25 times the area, those two changes were 27% and 87%. For six at HfO₂'s Pbca wall, at twice the area, they were 7% and 104%, and for a charged vacancy the second changed sign. At another of HfO₂'s (010) walls three bindings fell by 8 to 38%, most for a charged vacancy that had held the wall partway through a step. So barriers, and such bindings, hold only for the cell that is named. Other walls of fluorites, and the niobates, hadn't been compared so. In 16 cases VASP's bindings on the same structures differed by 4% on average. Three times as many shaken copies changed none of 15 defects in AlN, HfO₂ and PbTiO₃ by over 1 meV, but shakes can miss a lower form altogether. Only fluorites can have had such starts, and the method says if they did. ", "series": ["The 180° wall on (21-30), an IDB* with a kink every 2½ cells, whose step moves those kinks, in GaN, on its own relaxed lattice, with a defect at (0.333, 0.667, 0) of the non-polar parent's cell, in a supercell of 216 sites, changing the defect"], "lab_check": "No measured barrier or binding energy was found, nor any directly measured wall energy, so those are unchecked. The main method met five of six marks on walls' structure and gap, which were set beforehand. At GaN's (10-10) wall one domain's Ga layers lie 7.5 pm along c from the other's N layers, against a measured 8 ± 1 (7% less), and the wall expands by 4.7 pm, against 0 ± 4, which is the miss (1.7% of the planes' spacing; Labat et al., doi:10.1021/acsnano.5b03857). That plane is lower than (11-20), as is seen. The gap there is unchanged within 0.4%, where luminescence suggests a fall of 0.55% (arXiv:1607.04036). That met its mark only barely, so small changes of a gap shouldn't be trusted. In GaN with 31% Sc, the steps between facing columns are 2% larger for the metals, and 15% smaller for N, than those imaged in a film that its authors modelled at that share (arXiv:2312.08645).", "frame": "The wall lies in the xy plane, with the domain A above it and B below, and a step moves it upwards, so that B grows. From the non-polar parent, A's cations are shifted against its anions towards +x, and B's towards −x, and at a 90° wall both towards +z as well. A row is a line of atoms along x.", "meanings": "The binding energy is how far the lowest of the wall's places lies below the defect deep in the domain that it prefers. It's about zero or negative for a defect that repels the wall. The highest climb is the largest rise from any place to a later one as the wall passes, where steps beyond those calculated are taken to have the clean barrier.", "binding_energy_eV": {"r²SCAN+rVV10": 0.262, "r²SCAN": 0.27, "PBEsol": 0.249, "LDA": 0.25, "HSE06": 0.282}, "energy_deep_in_B_less_that_deep_in_A_eV": {"r²SCAN+rVV10": 0.0, "r²SCAN": 0.0, "PBEsol": 0.0, "LDA": 0.0, "HSE06": 0.0}, "clean_wall's_barrier_eV": {"r²SCAN+rVV10": 1.138, "r²SCAN": 1.135, "PBEsol": 1.095, "LDA": 1.146, "HSE06": 1.137}, "barrier_of_the_step_through_the_defect_upwards_and_downwards_eV": {"r²SCAN+rVV10": [0.959, 0.96], "r²SCAN": [0.947, 0.948], "PBEsol": [1.041, 1.042], "LDA": [1.107, 1.108], "HSE06": [0.999, 1.001]}, "highest_climb_to_pass_the_defect_upwards_and_downwards_eV": {"r²SCAN+rVV10": [1.4, 1.399], "r²SCAN": [1.405, 1.405], "PBEsol": [1.343, 1.343], "LDA": [1.395, 1.395], "HSE06": [1.419, 1.419]}, "agreement": "The methods agree on the sign of the defect's binding energy to the wall, and span 12% of the largest value. The methods agree on the sign of the barrier of the step through the defect, as the mean of its two directions, less the clean wall's, and span 80% of the largest value. The methods agree on the sign of the highest climb to pass the defect, in the harder direction, less the clean wall's barrier, and span 12% of the largest value.", "as_the_wall_passes": {"states": ["defect deep in A", "wall 3.5 Å below the defect", "top of band 1", "wall 2.4 Å below the defect", "top of band 2", "wall 1.4 Å below the defect", "top of band 3", "wall 0.3 Å below the defect", "top of band 4", "wall 0.7 Å above the defect", "top of band 5", "wall 1.7 Å above the defect", "top of band 6", "wall 2.8 Å above the defect", "top of band 7", "wall 3.8 Å above the defect", "defect deep in B"], "energies_eV": {"r²SCAN+rVV10": [0.0, 0.01, 1.058, -0.098, 0.901, -0.191, 0.866, -0.26, 0.699, -0.262, 0.842, -0.195, 0.935, -0.105, 1.054, 0.006, 0.0], "r²SCAN": [0.0, 0.011, 1.056, -0.095, 0.89, -0.199, 0.852, -0.269, 0.678, -0.27, 0.829, -0.192, 0.934, -0.102, 1.052, 0.007, 0.0], "PBEsol": [0.0, 0.008, 1.012, -0.097, 0.869, -0.178, 0.834, -0.248, 0.793, -0.249, 0.809, -0.195, 0.891, -0.103, 1.008, 0.005, 0.0], "LDA": [0.0, 0.008, 1.06, -0.101, 0.918, -0.177, 0.884, -0.248, 0.859, -0.25, 0.858, -0.2, 0.936, -0.107, 1.057, 0.005, 0.0], "HSE06": [0.0, 0.012, 1.061, -0.093, 0.883, -0.208, 0.843, -0.281, 0.719, -0.283, 0.819, -0.194, 0.933, -0.101, 1.054, 0.007, 0.0]}}, "in_r²SCAN+rVV10": {"clean_wall_energy_mJ_per_m2": 390, "single_domain": {"lattice_Å": {"a": 3.177, "c": 5.174}, "change_of_polarisation_as_the_wall_passes_by_Berry_phases_µC_per_cm2": 268.4}, "deep_in_A": {"B in place of Ga": {"distances_to_the_nearest_counter_ions_Å": [1.65, 1.66, 1.67, 1.67, 3.27], "Bader_charge": 2.2}, "furthest_move_of_a_host_atom": "N, by 0.29 Å"}, "deep_in_B": {"B in place of Ga": {"distances_to_the_nearest_counter_ions_Å": [1.66, 1.66, 1.67, 1.67, 3.27], "Bader_charge": 2.19}, "furthest_move_of_a_host_atom": "N, by 0.28 Å"}, "at_the_lowest_of_the_wall's_places": {"B in place of Ga": {"distances_to_the_nearest_counter_ions_Å": [1.63, 1.64, 1.65, 1.69, 3.32], "Bader_charge": 2.21}, "furthest_move_of_a_host_atom": "N, by 0.30 Å"}}, "from_the_last_filled_level_to_the_first_empty_one_on_the_k-mesh_deep_in_A_deep_in_B_and_at_the_lowest_place_eV": {"r²SCAN+rVV10": [3.37, 3.37, 3.36], "HSE06": [4.2, 4.2, 4.2], "with_the_walls_and_no_defect": {"r²SCAN+rVV10": 3.39, "HSE06": 4.23}}, "structure_in_r²SCAN+rVV10": {"about": "The atoms within 3.9 Å of the defect at the lowest of the wall's places, in Å from it.", "atoms": ["B 0.000 0.000 0.000", "N 0.588 1.483 0.310", "N -1.643 0.031 -0.050", "N 0.590 -0.573 -1.432", "N 0.201 -1.088 1.274", "Ga -1.766 -1.226 1.432", "Ga -2.440 1.738 0.342", "Ga 0.044 0.553 -2.996", "Ga 0.051 2.887 -0.978", "Ga -2.482 -0.626 -1.683", "Ga 2.592 1.668 0.332", "Ga 2.565 -0.645 -1.621", "Ga 0.044 -2.419 -1.959", "Ga 0.752 -2.951 1.096", "Ga 0.696 2.341 2.126", "Ga 0.776 -0.598 3.090", "N 3.318 -0.039 0.017", "N -1.881 2.970 -1.018", "N -1.898 0.568 -3.088", "N 0.693 2.354 -2.728", "N -1.892 -2.430 -2.044", "N 0.123 1.171 3.531", "N 0.682 -3.714 -0.680", "Ga 3.359 -1.282 1.490"]}, "run_times": ["r²SCAN+rVV10 relaxation of the unit cell in our DFT code, with starts or steps proposed by the learned potential PET-MAD, and its Berry phases (4 atoms): 25 s on 8 vCPUs (AMD EPYC).", "r²SCAN+rVV10 relaxations and elastic bands of a clean wall in our DFT code, with starts or steps proposed by the learned potential PET-MAD (108 atoms): 1,706 s on 8 vCPUs (AMD EPYC).", "r²SCAN+rVV10 single points in our DFT code, with a search for lower electronic states (108 atoms): 219 s on 8 vCPUs (AMD EPYC).", "r²SCAN+rVV10 relaxations and elastic bands of the clean wall in the defect's cell, in our DFT code, with starts or steps proposed by the learned potential PET-MAD (216 atoms): 3,558 s on 32 vCPUs (AMD EPYC).", "r²SCAN+rVV10 relaxations of the defect with the wall at one place, in our DFT code, with starts or steps proposed by the learned potential PET-MAD, 10 runs (216 atoms): 179 to 274 s each on 16 vCPUs (AMD EPYC).", "r²SCAN+rVV10 relaxations in our DFT code, where the defect's forms at the wall's places differed, from each other's: 9 s on 16 vCPUs (AMD EPYC).", "r²SCAN+rVV10 elastic bands of one step of the wall, in our DFT code, with starts or steps proposed by the learned potential PET-MAD, 7 runs (216 atoms): 1,044 to 2,874 s each on 16 vCPUs (AMD EPYC).", "r²SCAN+rVV10 single points in our DFT code, with a search for lower electronic states, 2 runs (216 atoms): 608 to 1,446 s each on 16 vCPUs (AMD EPYC, Intel Xeon).", "r²SCAN relaxation of the unit cell in our DFT code, with starts or steps proposed by the learned potential PET-MAD, and its Berry phases (4 atoms): 25 s on 8 vCPUs (AMD EPYC).", "r²SCAN single points in our DFT code, with a search for lower electronic states, 2 runs (216 atoms): 405 to 1,116 s each on 16 vCPUs (AMD EPYC).", "PBEsol relaxation of the unit cell in our DFT code, with starts or steps proposed by the learned potential PET-MAD, and its Berry phases (4 atoms): 22 s on 8 vCPUs (AMD EPYC).", "PBEsol single points in our DFT code, with a search for lower electronic states, 2 runs (216 atoms): 394 to 1,078 s each on 16 vCPUs (AMD EPYC).", "LDA relaxation of the unit cell in our DFT code, with starts or steps proposed by the learned potential PET-MAD, and its Berry phases (4 atoms): 28 s on 8 vCPUs (AMD EPYC).", "LDA single points in our DFT code, with a search for lower electronic states, 2 runs (216 atoms): 319 to 734 s each on 16 vCPUs (AMD EPYC).", "HSE06 relaxation of the unit cell in our DFT code, with starts or steps proposed by the learned potential PET-MAD (4 atoms): 28 s on 8 vCPUs (AMD EPYC).", "HSE06 single points in our DFT code, with a search for lower electronic states, 2 runs (216 atoms): 190 to 350 s each on one H200."]}